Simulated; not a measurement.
{"formula": "NdScGe", "space_group": "I4/mmm", "property": "shifts of the vibrations at Γ with pressure", "method": {"name": "harmonic modes at Γ, from force constants by displacements in r²SCAN, in cells with 2% less and more volume, with the shape and atoms relaxed, in the same magnetic order", "program": "Our DFT code, with our own scripts for the modes and their slopes", "known_error": "In our only test on a metal, Sb, the slope was nearly twice the measured one, while in 14 insulators without moments, half of 62 measured slopes, all under 10 cm⁻¹ per GPa, were met within 0.4."}, "notes": ["Those differ slightly, which adds to the error of any difference between the runs, and can by itself fail a check.", "A Grüneisen parameter is −d ln ν/d ln V, and a slope is that times the frequency over the bulk modulus, both at zero pressure and 0 K.", "In our tests, two codes' Grüneisen parameters differed by up to 0.15 for lines above 170 cm⁻¹, and mostly by up to 0.4 for those from 90 to 150, and none under 90 was compared. For a line near 90 cm⁻¹ that pressure softens fast, they were −5.9 and −4.4.", "In our tests on 20 non-magnetic metals in r²SCAN, 1.5 times the k-points along each axis changed the highest line's Grüneisen parameter by 3% or less in 18, and by 10 and 14% in the other two.", "The k-points can move a metal's low modes far: in our tests a denser mesh raised one by half in one metal, and made a large imaginary one real in another.", "Our tests of these vibrations against measurement had no crystal with a partly filled 4f shell in the core.", "The remaining notes are on the crystal's structure and ground state.", "Nd is calculated as trivalent, with its 4f electrons held in the core, so their moment and levels are left out. Its PAW file is pslibrary's, regenerated with an added f projector that was set by agreement with VASP.", "r²SCAN can give a metal moments that are too large, or that the real one lacks, and can choose the wrong order."], "caution": "Some of these results are doubtful; see the notes after them.", "structure": {"cell": {"a": 4.316, "c": 15.998}, "sites": [["Nd", "4e", 0, 0, 0.1774], ["Sc", "4c", 0, 0.5, 0], ["Ge", "4e", 0, 0, 0.3781]], "relaxed_in": "r²SCAN", "starting_structure": "a calculated one from the Materials Project"}, "values": {"highest_mode_slope_cm-1_per_GPa": 3.5, "highest_mode_gruneisen_parameter": 0.99, "least_gruneisen_parameter_of_modes_from_50_cm-1": 0.8, "modes": [{"frequency_cm-1": 85, "symmetry": "Eg", "allowed_in": "Raman", "gruneisen_parameter": 0.8, "slope_cm-1_per_GPa": 0.9, "kinetic_energy_and_motion": "Nd 71%, Ge 29%"}, {"frequency_cm-1": 116, "symmetry": "A1g", "allowed_in": "Raman", "gruneisen_parameter": 1.3, "slope_cm-1_per_GPa": 2.2, "kinetic_energy_and_motion": "Nd 99%"}, {"frequency_cm-1": 118, "symmetry": "Eu", "allowed_in": "infrared", "gruneisen_parameter": 1.6, "slope_cm-1_per_GPa": 2.6, "kinetic_energy_and_motion": "Nd 44%, Sc 34%, Ge 22%"}, {"frequency_cm-1": 129, "symmetry": "B2u", "allowed_in": "neither Raman nor infrared", "gruneisen_parameter": 0.9, "slope_cm-1_per_GPa": 1.7, "kinetic_energy_and_motion": "Sc 100%; stretches Sc–Ge"}, {"frequency_cm-1": 139, "symmetry": "A2u", "allowed_in": "infrared", "gruneisen_parameter": 1.8, "slope_cm-1_per_GPa": 3.5, "kinetic_energy_and_motion": "Ge 50%, Nd 43%"}, {"frequency_cm-1": 149, "symmetry": "Eg", "allowed_in": "Raman", "gruneisen_parameter": 2.0, "slope_cm-1_per_GPa": 4.1, "kinetic_energy_and_motion": "Ge 71%, Nd 29%"}, {"frequency_cm-1": 162, "symmetry": "A1g", "allowed_in": "Raman", "gruneisen_parameter": 1.7, "slope_cm-1_per_GPa": 3.9, "kinetic_energy_and_motion": "Ge 99%; stretches Sc–Ge"}, {"frequency_cm-1": 168, "symmetry": "Eu", "allowed_in": "infrared", "gruneisen_parameter": 1.2, "slope_cm-1_per_GPa": 3.0, "kinetic_energy_and_motion": "Sc 50%, Ge 49%; stretches Sc–Ge"}, {"frequency_cm-1": 203, "symmetry": "A2u", "allowed_in": "infrared", "gruneisen_parameter": 1.46, "slope_cm-1_per_GPa": 4.2, "kinetic_energy_and_motion": "Sc 75%, Ge 23%; stretches Sc–Ge"}, {"frequency_cm-1": 250, "symmetry": "Eu", "allowed_in": "infrared", "gruneisen_parameter": 0.99, "slope_cm-1_per_GPa": 3.5, "kinetic_energy_and_motion": "Sc 99%; stretches Sc–Ge"}], "bulk_modulus_GPa": 71, "percent_change_of_axes_for_1_percent_of_volume": {"a": 0.35, "c": 0.3}}, "ground_state": {"method": "r²SCAN", "program": "our DFT code", "energy_above_hull_meV_per_atom": 0, "magnetic_order_without_4f_moments": "ferromagnetic"}, "notes_on_the_results": {"notes": ["If it's really a metal, free electrons largely hide the infrared lines.", "A separate calculation of its harmonic spectrum, by frozen waves, found no imaginary mode at its own wavevectors."]}, "run_times": {"this_property": ["Our DFT code, r²SCAN relaxation in a fixed cell, 4 runs (6 atoms, 576 k-points, spin-polarised): from 16 s (2 steps) to 24 s (3 steps) on 16 vCPUs (AMD EPYC), summing to 77 s.", "Our DFT code, r²SCAN relaxation in a fixed cell (6 atoms, 576 k-points, spin-polarised, 3 steps): 38 s on 16 vCPUs (AMD EPYC).", "Our DFT code, r²SCAN finite-difference Γ-point phonons with their ground state, 3 runs (6 atoms, 576 k-points, spin-polarised): 2.8 to 3.6 min each on 16 vCPUs (Intel Xeon), summing to 9.8 min.", "Together these used 3.1 vCPU-hours."]}}